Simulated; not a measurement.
{"formula": "YPd2Zn4", "space_group": "P4_2/mnm", "property": "Bader charges", "method": {"name": "r²SCAN, with Bader's analysis of the density", "program": "our DFT code", "known_error": "In our tests on over 100 crystals, our DFT code's and VASP's mean charges of an element differed by 0.01 e in the median, and by about 0.3 e at most, in perchlorates, where our DFT code's match a calculation with all the electrons."}, "notes": ["A Bader charge is not an oxidation state: in a salt it's usually smaller, and in an alloy it also counts how the atoms share the space.", "Our own script averages the atoms' charges, and gives any maximum of the density on a bond between two like atoms of a non-metal or metalloid to those atoms.", "Electrons between the atoms, as in an electride, count as an atom's unless the density has a maximum there."], "values": {"mean_charges_e": {"Y": 1.77, "Pd": -1.08, "Zn": 0.1}, "mean_basin_volumes_Å3": {"Y": 15.8, "Pd": 21.7, "Zn": 14.2}}, "structure": {"cell": {"a": 7.373, "c": 4.273}, "sites": [["Y", "2a", 0, 0, 0], ["Pd", "4f", 0.2814, 0.2814, 0], ["Zn", "8i", 0.1444, 0.5995, 0]], "relaxed_in": "r²SCAN", "starting_structure": "a calculated one from the Alexandria database"}, "ground_state": {"method": "r²SCAN", "program": "our DFT code", "energy_above_hull_meV_per_atom": 30, "magnetic_order": "none"}, "run_times": {"this_property": ["Our DFT code, r²SCAN single point with Bader charges (14 atoms, 384 k-points): 44 s on 4 vCPUs (AMD EPYC)."]}}